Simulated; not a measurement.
{"formula": "Zr2Al4C5", "space_group": "R-3m", "property": "surface energy and work function", "of": {"face": "(0 1 -1 5)", "termination": "Al, with 2 C at 0.63 Å beneath it as cut"}, "method": {"name": "r²SCAN on a slab", "program": "dft", "known_error": "In our r²SCAN tests, work functions were 0.2 eV too low on average and up to 0.7 (37 faces of 16 crystals), and five elements' mean surface energies within 21% of measurement; compounds' are untested."}, "notes": ["The surface stress is rough: in our test on one face of a metal, it went from 0.8 to 1.9 N/m with the mesh and the thickness.", "The cut isn't flat, but goes round some atoms.", "The cut breaks 8.3 Al–C (1.96 to 2.13 Å) and 8.3 Zr–C (2.36 to 2.38 Å) bonds per nm², for the two new faces together.", "The slab is bare and stoichiometric. A learned potential (PET-OMat) chose its cut and starting positions, from which r²SCAN relaxed it. A reconstruction may have been missed, and no other thickness was tried.", "The remaining notes are on the crystal's structure and ground state.", "A measured crystal that otherwise matches it is reported with a distortion to a lower symmetry, which the calculated one lacks."], "structure": {"cell": {"a": 3.342, "c": 41.013}, "sites": [["Zr", "6c", 0, 0, 0.3665], ["Al", "6c", 0, 0, 0.0891], ["Al", "6c", 0, 0, 0.1891], ["C", "3a", 0, 0, 0], ["C", "6c", 0, 0, 0.1363], ["C", "6c", 0, 0, 0.2662]], "relaxed_in": "r²SCAN", "starting_structure": "a calculated one from the Materials Project", "slab": {"atoms": 44, "thickness_A": 10.9, "surface_cell": {"a": 3.34, "b": 14.59, "gamma": 83.4}}}, "values": {"surface_energy_J_per_m2": 1.71, "work_function_eV": 4.15, "tensile_surface_stress_averaged_over_directions_N_per_m": 0.9, "outer_atoms_move_out_from_slab_middle_A": {"Al": -0.24}}, "ground_state": {"method": "r²SCAN", "program": "dft", "energy_above_hull_meV_per_atom": 29, "magnetic_order": "none"}, "run_times": {"this_property": ["The learned potential PET-OMat, first guess at the structure, which DFT may not use (11 atoms): 7 s on 4 vCPUs (AMD EPYC).", "The learned potential PET-OMat, screening and relaxations of candidate slabs, 3 runs (at most 112 atoms): from 65 s (1 face) to 2.7 min (13 faces) on 16 vCPUs, summing to 5.1 min.", "r²SCAN relaxation in a fixed cell, 3 runs (cell with vacuum): from 6 s (11 atoms, 121 k-points, 4 steps) to 86 s (44 atoms, 33 k-points, 6 steps) on 16 vCPUs (Intel Xeon), summing to 2.6 min.", "r²SCAN single point (11 atoms, 289 k-points, cell with vacuum): 22 s on 4 vCPUs (Intel Xeon).", "r²SCAN single point, 5 runs: from 10 s (11 atoms, 1,445 k-points) to 78 s (44 atoms, 68 k-points, cell with vacuum) on 16 vCPUs (Intel Xeon), summing to 3.5 min.", "Together these used 3.0 vCPU-hours.", "These runs were for 3 cuts of its faces together."]}}